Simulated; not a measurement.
{"fragment": "Ta(NH2)Cl", "formula": "TaH2NCl", "face": "ε-TaN(10-11)", "about": "Part of a network of reactions for the thermal atomic layer deposition of TaN on itself. The slab was cut from the crystal at rev-vdW-DF2's lattice (a = 5.210, c = 2.913 Å), and is 9.2 Å thick, with its lowest 58% of atoms held and N outermost. In rev-vdW-DF2 it had the lowest surface energy of 12 endings with the film's own formula, of 4 low-index faces that aren't polar, each in its smallest cell. In rev-vdW-DF2's tests of this slab with Cl, CO and an adatom, a finer k-mesh than the energies' moved an energy of adsorption by up to 0.02 eV (0.7%), a wider cell (where the site was the same) by 0.006 eV (0.3%), and more held layers by 0.03 eV (1.1%), where the percentages are of those energies' mean size. Vibrations are taken on a rigid slab, so by the reduced mass the stretch of a bond to one of its N, other than H's, can be a quarter or more too low. The film is taken to be this form of the crystal, though it may grow in another, or be amorphous.", "method": "Plane-wave PAW DFT. rev-vdW-DF2 made the structures and vibrations, from starts that learned potentials proposed, and r²SCAN+rVV10, optB88-vdW and RPBE are single points on those structures. optB88-vdW is close kin to rev-vdW-DF2, so their agreement shows little, and RPBE has no dispersion, so it binds large fragments too weakly. A star marks what is adsorbed. Each fragment is alone in its cell on a clean face, where a film that grows is crowded and rough. Energies are electronic, with no zero-point energy unless they say so. The slab is Ta48N48, with its lowest 56 atoms held, in a cell of 1.12 nm² by 25 Å, with a dipole correction. Its k-mesh is 2×2 shifted for structures and 3×3 shifted for energies, which are extrapolated from a Gaussian smearing of 0.2 eV. Each energy had a search for lower electronic states. rev-vdW-DF2's also tested for a magnet, and the other methods have spin only where it found one. Free molecules and solids were relaxed in rev-vdW-DF2 too, in cells and meshes of their own, and each method has one cutoff for them and the slab. Atoms count as bonded within 1.22 times the sum of their covalent radii plus 0.1 Å, and hollows of different stacking aren't told apart. Wavenumbers are with the slab held still, so by the reduced mass the stretch of a bond to one of its atoms is too low, by up to about half where that atom is much the lighter.", "search": "The learned potential PET-MAD relaxed 112 starts, which were made by docking it at random sites. It then tried 64 changes to the lowest. Another learned potential relaxed 144 more starts. DFT relaxed 5 of the proposed structures.", "known_errors": ["Against 9 binding energies of H, O and small molecules on Ru, Rh and Ir, derived from measurements, the mean absolute error was 0.33 eV (29% of the mean size) in rev-vdW-DF2, 0.49 (43%) in r²SCAN+rVV10, 0.33 (29%) in optB88-vdW and 0.29 (25%) in RPBE. In rev-vdW-DF2, all of them were too strong. RPBE's error is mostly that of NH₃ and two alkanes, which it binds too weakly or not at all. In rev-vdW-DF2, 7 differences between them of over 0.2 eV (0.61 on average) were 25% off, and 100% had the right sign. So rev-vdW-DF2 missed our pass mark (0.2 eV and 25%, with differences under 50% off and 85% right in sign). Trends between faces are barely tested. No measured case had a halogen, a precursor or a large ligand, or was on Mo or a compound.", "In all 26 whole reactions that were checked against tabulated enthalpies (of metal halides, carbonyls and RuO₄), all four methods put the way from the gaseous precursor to the film too far uphill, by a mean 1.6 to 1.9 eV a molecule (47% to 57% of the mean size). Their spread doesn't show this error, and how it's shared among the steps is unknown.", "A random 75 early fragments were searched again, about three times as hard and from another seed. In rev-vdW-DF2 that found a state over 0.1 eV lower (3% of a mean formation energy) in 6 of them, by at most 0.8 eV. The larger ones among them had had about 50 to 65 starts on PET-MAD, where later ones have 112."], "first_starts_that_became_something_else_on_PET-MAD": {"Ta(NH2)* + Cl*": 5, "TaCl* + NH2*": 1}, "formation_energy_eV": {"reaction": "Ta(solid) + HCl(g) + NH3(g) → Ta(NH2)Cl* + H2(g)", "rev-vdW-DF2": -3.28, "r²SCAN+rVV10": -3.5, "optB88-vdW": -3.44, "RPBE": -2.5, "range": "1.00 eV, 31% of their mean size (0.22 eV without RPBE)", "signs": "agree"}, "in_rev-vdW-DF2": {"bonded": "Ta to 2 N and 4 Ta; N to 1 Ta", "bonds_to_the_slab_Å": {"Ta1–N(s)": [1.98, 2.12], "Ta1–Ta(s)": [2.79, 3.08, 3.16, 3.42], "N3–Ta(s)": [2.17]}, "own_bonds_Å": {"Ta1–Cl2": 2.33, "Ta1–N3": 2.16, "N3–H4": 1.02, "N3–H5": 1.03}, "bader_charge_e": 0.48, "bader_charges_e": {"Ta1": 1.66, "Cl2": -0.62, "N3": -1.3, "H4": 0.37, "H5": 0.37}, "work_function_eV": {"clean": 4.28, "with_it": 4.41}, "d_band_centre_of_the_bonded_atoms_when_clean_eV": 0.95, "largest_move_of_a_slab_atom_Å": 0.15, "wavenumbers_cm-1": "38 68 92 132 149 173 350 425 490 581 690 747 1483 3322 3412", "poses_and_their_eV_above_it_on_the_structures_mesh": [["Ta to 2 N and 4 Ta; N to 1 Ta", 0.0], ["Ta to 2 N and 4 Ta; N to 1 Ta", 0.15], ["Ta to 1 N and 4 Ta; Cl to 1 Ta; N to 1 Ta", 0.3], ["Ta to 2 N and 4 Ta; N to 2 Ta", 0.52]], "structure_Å": "Ta1 0.00 0.00 1.06; Cl2 -0.82 0.00 3.25; N3 2.06 0.39 1.60; H4 2.45 -0.31 2.25; H5 2.31 1.32 1.96; Ta(s) -1.49 0.18 -1.29; Ta(s) 0.47 2.77 -0.88; Ta(s) 0.51 -2.46 -0.85; N(s) 0.58 0.72 -0.84; Ta(s) 2.68 0.10 -0.45; N(s) -1.03 -1.41 0.14"}, "run_times": ["a search for a fragment's poses with the learned potential PET-MAD (101 atoms): 572 s on 16 vCPUs (AMD EPYC).", "relaxations with a learned potential, and not DFT (101 atoms): 20 s on one shared H100.", "rev-vdW-DF2 relaxation of a slab, 6 runs (96 to 101 atoms): 72 to 471 s each on 16 vCPUs (AMD EPYC, Intel Xeon).", "rev-vdW-DF2 single point on a slab, with a search for lower electronic states, 3 runs (96 to 101 atoms): 51 to 1,028 s each on 16 vCPUs (AMD EPYC, Intel Xeon).", "r²SCAN+rVV10 single point on a slab, with a search for lower electronic states, 2 runs (96 to 101 atoms): 361 to 514 s each on 16 vCPUs (AMD EPYC, Intel Xeon).", "optB88-vdW single point on a slab, with a search for lower electronic states, 2 runs (96 to 101 atoms): 78 to 91 s each on 16 vCPUs (AMD EPYC).", "RPBE single point on a slab, with a search for lower electronic states, 2 runs (96 to 101 atoms): 153 to 285 s each on 16 vCPUs (Intel Xeon).", "rev-vdW-DF2 force constants of an adsorbate by finite differences in the DFT code (101 atoms): 926 s on 16 vCPUs (AMD EPYC)."]}